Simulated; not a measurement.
{"formula": "Y5Ru2O12", "space_group": "C2/m", "property": "relaxed structure and formation energy", "method": {"name": "r²SCAN", "program": "dft", "known_error": "On oxides and halides in our tests, it missed measured formation enthalpies by 0.07 eV per atom and volumes by 1% on average. Its competing phases and elements may have used any of our builds. Put on one zero, their energies agreed within 0.13 meV per atom in nine of ten, but about one magnetic run in fifty ended in another state."}, "notes": ["A learned potential took the relaxation's first steps, and DFT finished it. No distortion of lower symmetry was looked for, except any that an order of spins or orbitals brings, so the crystal may be unstable against one.", "The hull is built from a list of measured and predicted phases of these elements, in the same method. Most of those were relaxed by a learned potential and then loosely by DFT, which in a few left the potential's cell as it was.", "In our tests the cohesive energies of 22 transition metals missed by 0.4 eV per atom on average, and a compound carries its elements' errors in proportion.", "A label such as Y1 counts that element's sites, in the structure's order.", "The formation energy is relative to hcp Y (ferromagnetic in r²SCAN, unlike the real metal; the moments lower that metal by about 40 meV per Y atom), hcp Ru and O₂ molecules.", "Our list of phases has no other structure of this formula, so none was compared.", "Its gap is called direct or indirect in the zone of the magnetic cell, which is twice as large as the crystal's primitive cell and folds its bands.", "The calculation leaves out spin–orbit coupling, which is strong on Ru, and can change or remove the moments, and with them the order and any gap.", "r²SCAN can choose the wrong magnetic order, or give one to a crystal that really has none."], "caution": "Some of these results are doubtful; see the notes after them.", "structure": {"cell": {"a": 12.305, "b": 5.788, "c": 7.322, "beta": 107.5}, "sites": [["Y", "2a", 0, 0, 0], ["Y", "4i", 0.303, 0, 0.1401], ["Y", "4i", 0.3103, 0, 0.6714], ["Ru", "4h", 0, 0.2357, 0.5], ["O", "4i", -0.0001, 0, 0.3069], ["O", "4i", 0.4994, 0, 0.3182], ["O", "8j", 0.1534, 0.2509, 0.0746], ["O", "8j", 0.1637, 0.2581, 0.5825]], "relaxed_in": "r²SCAN", "before_relaxation": {"source": "a calculated one from the Open Quantum Materials Database", "space_group": "C2/m", "cell": {"a": 12.32, "b": 5.793, "c": 7.35, "beta": 107.54}, "sites": [["Y", "2a", 0, 0, 0], ["Y", "4i", 0.303, 0, 0.1397], ["Y", "4i", 0.3107, 0, 0.6723], ["Ru", "4h", 0, 0.2356, 0.5], ["O", "4i", 0.0002, 0, 0.3047], ["O", "4i", 0.4994, 0, 0.3147], ["O", "8j", 0.1532, 0.251, 0.0742], ["O", "8j", 0.1652, 0.2587, 0.5835]]}}, "values": {"formation_energy_eV_per_atom": -3.012, "energy_above_hull_meV_per_atom": 0, "cohesive_energy_eV_per_atom": 6.55, "band_gap_eV": 1.26, "gap_is_direct": false, "least_direct_gap_eV": 1.28, "density_g_per_cm3": 5.6, "volume_Å3_per_atom": 13.09, "magnetic_order": "antiferromagnetic", "kind_of_order_is_decided_in_this_method": true, "net_moment_μB_per_formula_unit": 0.0, "dimensions_of_bonding": 3, "is_polar": false, "nearest_neighbours_Å": {"Ru–O": 1.93, "Y–O": 2.25}, "neighbours": {"Y1": "6 O (2 at 2.25 and 4 at 2.31 Å) [YO₆ octahedron, angles 78 to 102°]", "Y2 and Y3": "7 O at 2.28 to 2.42 Å", "Ru": "6 O (2 at 1.93, 2 at 1.96 and 2 at 2.03 Å) [RuO₆ octahedron, angles 82 to 93°]", "O1": "2 Ru at 1.96 Å (88° apart) and 1 Y at 2.25 Å", "O2": "2 Ru at 2.03 Å (98° apart) and 2 Y at 2.32 and 2.38 Å", "O3": "4 Y (1 at 2.28, 1 at 2.29 and 2 at 2.31 Å)", "O4": "1 Ru at 1.93 Å and 3 Y (1 at 2.28, 1 at 2.40 and 1 at 2.42 Å)"}, "shortest_distances_of_other_pairs_Å": {"Ru–Ru": 2.73, "Y–Ru": 3.34, "Y–Y": 3.46}, "lowest_mixture_of_other_formulas": [{"formula": "Y3RuO7", "space_group": "Cmcm", "share_of_atoms": 0.579, "formation_energy_eV_per_atom": -3.045, "structure_is_by_analogy": true}, {"formula": "Y2Ru2O7", "space_group": "Fd-3m", "share_of_atoms": 0.289, "formation_energy_eV_per_atom": -2.457, "structure_is_from": "the Materials Project"}, {"formula": "Y2O3", "space_group": "Ia-3", "share_of_atoms": 0.132, "formation_energy_eV_per_atom": -3.871, "structure_is_from": "the Materials Project"}], "energy_above_that_mixture_meV_per_atom": -28}, "notes_on_the_results": {"notes": ["Through its 6 O, Y1 shares edges with 2 Y, and corners with 8 Y (Y–O–Y 122 to 125°) and 4 Ru. Through its 7 O, Y2 shares edges with 7 Y and 2 Ru, and corners with 3 Y. Through its 7 O, Y3 shares edges with 6 Y and 2 Ru, and corners with 3 Y and 2 Ru. Through its 6 O, Ru shares edges with 4 Y and 2 Ru, and corners with 4 Y.", "Without a U, the gap in r²SCAN of a compound with moments on an open d shell can be several times too narrow."]}, "run_times": {"relaxation_and_ground_state": ["The learned potential PET-MAD, first guess at the structure, which DFT may not use (19 atoms): 17 s on 4 vCPUs (AMD EPYC).", "r²SCAN single point, 6 runs: from 11 s (19 atoms, 36 k-points, spin-polarised) to 4.6 min (38 atoms, 60 k-points, spin-polarised, light settings) on 4 vCPUs, summing to 8.6 min.", "r²SCAN single point, 22 runs (spin-polarised): from 8 s (19 atoms, 120 k-points, light settings) to 84 s (38 atoms, 60 k-points, light settings) on 16 vCPUs (AMD EPYC), summing to 10 min.", "r²SCAN relaxation (19 atoms, 75 k-points, spin-polarised, 6 steps): 27 s on 4 vCPUs (Intel Xeon 6975P-C).", "r²SCAN relaxation (19 atoms, 200 k-points, spin-polarised, 2 steps): 3 s on one H100 GPU.", "r²SCAN relaxation, 8 runs (spin-polarised): from 16 s (19 atoms, 75 k-points, 5 steps) to 2.7 min (38 atoms, 48 k-points, 14 steps) on 16 vCPUs (AMD EPYC), summing to 7.5 min.", "r²SCAN single point, 7 runs (spin-polarised, light settings): from 20 s (19 atoms, 120 k-points) to 32 s (38 atoms, 60 k-points) on 16 vCPUs (AMD EPYC), summing to 3.0 min.", "r²SCAN relaxation (38 atoms, 108 k-points, spin-polarised, 9 steps): 11 min on 16 vCPUs (AMD EPYC).", "r²SCAN single point with band energies, 3 runs (38 atoms, 120 k-points, spin-polarised): from 77 s (bands at 30 k-points) to 1.7 min (bands at 88 k-points) on 16 vCPUs (AMD EPYC), summing to 4.5 min.", "Together these used 10 vCPU-hours and 3 s of an H100."]}}